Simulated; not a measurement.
{"formula": "YbAsS", "space_group": "Pnma", "property": "electric field gradients and quadrupole couplings", "method": {"name": "r²SCAN", "program": "dft", "known_error": "In our tests on 74 crystals, none a known magnet or with a U, 83 quadrupole couplings lay typically 10% from the measured ones, but small ones can be far off, and in four salts with nearly degenerate d orbitals Fe's Mössbauer splittings were mostly 1.6 to 3 times too large."}, "notes": ["The gradients are for atoms at rest. Vzz is the tensor's principal value of largest size. A coupling is the size of eQVzz/h, for the isotope's tabulated quadrupole moment Q (Stone, IAEA, INDC(NDS)-0833, 2021).", "Spin–orbit coupling is left out, which can move the gradients at and beside Yb. In our tests it moved some heavy elements' by next to nothing, and Bi's in Bi₂Se₃ by over half.", "The gradients are those of the magnetic state, whose order, uneven filling of the orbitals or slight distortion can give a site a gradient or an asymmetry that the structure's symmetry forbids. Where it makes a site's atoms differ, the largest is given. An NQR line leaves out the hyperfine field of that order, which would split it.", "The remaining notes are on the crystal's structure and ground state.", "r²SCAN binds trivalent Yb too weakly, by about 0.6 eV for each Yb atom beyond its usual error, and divalent YbCl₂ by 0.4, in our tests against measurement. It also puts Yb's filled 4f levels too high, which narrows the gap of a compound of divalent Yb or closes it.", "r²SCAN can give a metal moments that are too large, or that the real one lacks, and can choose the wrong order."], "caution": "Some of these results are doubtful; see the notes after them.", "values": {"sites": {"Yb": {"Vzz_1e21_V_per_m2": null}, "As": {"Vzz_1e21_V_per_m2": -14.3, "asymmetry": 0.6, "Vzz_axis": "along a", "isotope": "75As", "quadrupole_coupling_size_MHz": 107, "highest_NQR_line_MHz": 56.8}, "S": {"Vzz_1e21_V_per_m2": null}}}, "structure": {"cell": {"a": 17.472, "b": 3.79, "c": 3.913}, "sites": [["Yb", "4c", 0.1575, 0.25, 0.2809], ["As", "4c", 0.006, 0.25, 0.698], ["S", "4c", 0.3169, 0.25, 0.287]], "relaxed_in": "r²SCAN", "starting_structure": "a calculated one from the Materials Project"}, "ground_state": {"method": "r²SCAN", "program": "dft", "energy_above_hull_meV_per_atom": 103, "magnetic_order": "antiferromagnetic", "kind_of_order_is_decided_in_this_method": false}, "notes_on_the_results": {"notes": ["In 10²¹ V/m², Vzz comes out as +10.4 (asymmetry 0.28) at Yb. That isn't given as a value, since the f shell may be partly filled, and this calculation can't be relied on for which of its orbitals are filled.", "In 10²¹ V/m², Vzz comes out as −1.83 (asymmetry 0.98) at S. That isn't given as a value, since it changes much with the k-points.", "At As, a coarser mesh of k-points changes the gradient by 9%.", "By Löwdin's projections, As's p orbital along the axis of Vzz holds 1.28 electrons, and the two across it 1.01 each on average. These counts move charge from anions to cations, so they compare only between sites with like neighbours, and to about 0.03 electron. In our tests such counts followed large changes of a gradient, but not always those of about 10%.", "Where the asymmetry is near 1, Vzz's sign and axis say little.", "The remaining notes are on the crystal's structure and ground state.", "The magnetic order is undecided, since the lowest states are too close to rank with confidence.", "With an open 4f shell on Yb, the crystal may really have a gap: in our tests r²SCAN left none in NaYbS₂, to which HSE06 gave 2.2 eV."]}, "run_times": {"this_property": ["r²SCAN single point with electric field gradients, with its SCF unconverged (12 atoms, 756 k-points, spin-polarised): 11 min on 16 vCPUs (AMD EPYC).", "r²SCAN single point with electric field gradients (12 atoms, 756 k-points, spin-polarised): 7.8 min on 32 vCPUs (AMD EPYC).", "r²SCAN single point with electric field gradients (12 atoms, 324 k-points, spin-polarised): 9.6 min on 16 vCPUs (AMD EPYC).", "r²SCAN single point (12 atoms, 324 k-points, spin-polarised): 11 min on 16 vCPUs (AMD EPYC).", "Together these used 13 vCPU-hours."]}}